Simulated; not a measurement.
{"formula": "Sr2LaSb2", "space_group": "P-3m1", "property": "optical response and colour of a metal", "method": {"name": "r²SCAN+rVV10", "program": "dft", "known_error": "In our tests on 21 metals, its reflectance near 633 nm missed the measured one by 4 percentage points in the median, but by 19 to 28 in copper, TiN and AuAl₂, and in an earlier test by 38 in VN."}, "notes": ["The spectrum is that of independent particles, without local fields or spin–orbit coupling. The free electrons' damping isn't calculated, but taken as 0.1 eV. The transitions between bands are smeared by 0.1 eV, and their lifetimes, which would smooth peaks and dips, are left out.", "A reflectance is a flat surface's at normal incidence, and the colour is that of its mirror reflection in daylight. They and ε are means over polarisations. The film is free-standing and has that mean ε, and the sunlight is AM1.5G. The sphere is far smaller than the wavelength, and a value for a range is a mean over photon energy.", "These are the figures of the magnetic order that is given, and can change much with that order. The plasma energy and colour can be far off if the moments are false. r²SCAN+rVV10 misplaces the f levels of La, so the transitions from or to them are unreliable.", "The lowest plasmon is taken as the first energy at which ε₁ rises through zero with an ε₂ under 2, or under 5 if that zero is sharp. The strongest peak of energy loss can lie far higher. Over 8 eV ε₁ often grazes zero, so the plasmon can be many eV wide, and another zero could have counted. Its energy hasn't been tested against measurement."], "caution": "The crystal's structure or ground state is in some doubt; see the notes after the results.", "values": {"unscreened_plasma_energy_of_free_electrons_eV": 1.85, "least_unscreened_plasma_energy_over_polarisations_eV": 1.7, "polarisation_of_plasmon_and_onset": "across c", "lowest_plasmon_eV": 12.14, "interband_onset_eV": null, "reflectance_percent": {"450 nm": 33, "550 nm": 40, "633 nm": 36, "650 nm": 35}, "permittivity_at_633_nm": {"ε1": 13, "ε2": 7.0}, "interband_ε2": {"0.5 eV": 9.0, "0.75 eV": 6.3, "1 eV": 4.9, "1.25 eV": 3.2, "1.5 eV": 2.1, "2 eV": 8.0, "3 eV": 9.7, "5 eV": 6.3}, "colour_CIELAB": {"L*": 69, "a*": -3, "b*": 6, "C*": 6}, "sunlight_absorbed_by_an_opaque_piece_percent": 68, "daylight_through_a_10_nm_film_percent": 37, "width_of_hyperbolic_range_eV": 0.0, "absorption_of_a_small_sphere_in_water_um2_per_um3": {"400 to 700 nm": 12, "700 to 1350 nm": 3.8}, "mean_interband_ε2_from_800_to_2500_nm": 4.9}, "structure": {"cell": {"a": 5.078, "c": 8.366}, "sites": [["La", "1a", 0, 0, 0], ["Sr", "2d", "1/3", "2/3", 0.3614], ["Sb", "2d", "1/3", "2/3", 0.7956]], "relaxed_in": "r²SCAN+rVV10", "starting_structure": "a guess, made by putting other elements into a known structure and scaling its cell"}, "ground_state": {"method": "r²SCAN+rVV10", "program": "dft", "energy_above_hull_meV_per_atom": 161, "magnetic_order": "ferromagnetic", "kind_of_order_is_decided_in_this_method": false}, "notes_on_the_results": {"notes": ["The free electrons' plasma energy is 1.85 eV (1.9 across c and 1.7 along c). The plasmon is given for light polarised across c, where the crystal conducts best. That polarisation's ε₁ first rises through zero at 0.55 eV, but with an ε₂ of 9.6 that is too damped to count as a plasmon. The lowest zero that is sharp, or has little loss, is the plasmon at 12.14 eV.", "Up to 8 eV, the mean ε₂ of the transitions between bands has local peaks of 12 at 2.2 eV and 10 at 4.3 eV. For light polarised across c, the ε₂ of the transitions between bands is already over 1 at 0.3 eV, the lowest energy that is looked at, so no onset is given. A clear window, in which it stays under 1 just above the plasmon, is looked for only where the plasmon lies under 5 eV.", "At 633 nm, depending on the polarisation, it reflects 38% across c and 34% along c, a contrast of 4 points.", "Between 0.5 and 5 eV, a small sphere of it in water absorbs with its most prominent peak at 0.82 eV, where its cross-section for each volume is 7.2 μm² per μm³ and ε is −0.25 + 5.9i for the polarisation that absorbs most. By 5 eV that cross-section has risen further, to 75. The sphere's plasmon needs ε₁ near −3.5 and a small ε₂.", "From 4.13 eV to 4.48 eV, ε₁ is negative for one polarisation and positive for another, and that is the widest of several such stretches. But to count as hyperbolic it has to be larger in size than ε₂ in both, and no such range is 0.05 eV wide. Within that stretch it comes nearest at 4.28 eV, where ε is 4.2 + 11i across c and −1.2 + 8.4i along c.", "The remaining notes are on the crystal's structure and ground state.", "DFT often gives a metal weak moments that the real one lacks, so this one's may not be real."]}, "run_times": {"this_property": ["r²SCAN+rVV10 single point with independent-particle optics (5 atoms, 576 k-points, 104 bands, k·p interpolation between the k-points, spin-polarised): 39 s on 16 vCPUs (AMD EPYC)."]}}